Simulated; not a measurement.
{"formula": "Er3CuSnS7", "space_group": "P6_3", "property": "point defect", "of": {"defect": "Er on Sn's site"}, "method": {"name": "r²SCAN supercell at one k-point, searched from several starting structures in PBEsol, corrected for its size, and set against HSE06's band edges, with the 4f electrons of Er held in the core, as many as Er³⁺ has", "program": "VASP 6.6.1, with our DFT code for the band edges and the permittivity, and pydefect 0.10.1 for the correction", "known_error": "This sort of defect wasn't checked systematically, but donors' levels deeper than 0.1 eV were 0.4 eV from measured ones on average, and anion vacancies' 0.6 eV; any level at which the 4f shell of Er gains or loses an electron is missing, and so is any charge that needs one, and localised holes were up to 0.8 eV too deep; formation energies were 0.5 eV off for Schottky and Frenkel pairs, nearly all in halides, and a like calculation of neutral oxygen vacancies was 0.8 eV off."}, "notes": ["Charges from +1 to −1 were calculated, in a supercell of 48 atoms whose images lie 9.6 Å apart. There, at one mean-value k-point, away from Γ, VASP relaxed ten defect structures with PBEsol, and then, with r²SCAN, the best at each charge that the defect held. A relaxation stops, often at its first step in the second functional, once it is predicted to gain under 4 meV more in the first or 8 meV in the second, and that gain is counted. One that runs out of steps may have up to 50 meV left. The size correction (after Kumagai and Oba) uses a static permittivity of 14.8 to 16.1 by axis.", "The remaining notes are on the crystal's structure and ground state.", "Er is calculated as trivalent, with its 4f electrons held in the core, so their moment and levels are left out. Its PAW file is pslibrary's, regenerated with an added f projector that was set by agreement with VASP.", "r²SCAN puts Cu's and Ag's filled d levels too high, so such a compound's gap is typically 0.6 to 1.1 eV too narrow, and can close.", "The ground state's values with spin–orbit coupling are our DFT code's without it, plus the changes that VASP finds in r²SCAN, since our DFT code can't add it with our PAW files that hold 4f electrons in the core."], "caution": "Some of these results are doubtful; see the notes after them.", "values": {"host_band_gap_eV": 2.48, "stable_charges": [0, -1], "further_charges_may_be_stable": true, "transition_levels": [{"charges": "0/-1", "above_valence_band_eV": 0.42, "below_conduction_band_eV": 2.06, "kind": "hole localised at the defect"}], "formation_energy_with_fermi_level_at_valence_band_top_eV": {"0": 2.12, "-1": 2.54}, "formation_energy_with_fermi_level_in_mid_gap_eV": 1.3, "growth_for_these_energies": {"favours_the_defect": "most", "chemical_potentials_from_elements_at_0_K_eV": {"Er": -5.28, "Sn": -0.48}, "in_equilibrium_with": ["the phases into which the crystal would decompose, in its place", "solid Er₂S₃ (structure by analogy)", "solid Sn₂S₃ from the Materials Project"]}, "unpaired_electrons_outside_4f_shells": {"0": 1, "-1": 0}}, "structure": {"cell": {"a": 9.634, "c": 6.234}, "sites": [["Er", "6c", 0.1553, 0.3604, 0], ["Cu", "2a", 0, 0, 0.1217], ["Sn", "2b", "1/3", "2/3", 0.4358], ["S", "2b", "1/3", "2/3", 0.8182], ["S", "6c", 0.0817, 0.5592, 0.2521], ["S", "6c", 0.1191, 0.2628, 0.5859]], "relaxed_in": "r²SCAN", "starting_structure": "a calculated one from the Materials Project"}, "ground_state": {"method": "r²SCAN", "program": "our DFT code", "energy_above_hull_meV_per_atom": 31, "magnetic_order_without_4f_moments": "none"}, "notes_on_the_results": {"notes": ["Aligned by the mean electrostatic potential, HSE06's valence-band top lies 0.52 eV below r²SCAN's, and its conduction-band bottom 0.17 eV above r²SCAN's, whose gap is 1.80 eV with the supercell's settings. These values leave out spin–orbit coupling, which narrows the ground state's gap by 0.02 eV. The 4f electrons of Er are held in the core, so any band edge, level or trapping that they would bring is left out. Unless it is said below, a deep level stays put while those edges move, so its depth changes by that edge's shift.", "At the level (0/−1) the hole is localised on a single Cu (one with 3 S neighbours). Its energy is taken from the orbital that it empties, in the distorted cell with that orbital filled, since r²SCAN would spread it out, and moves with the valence-band top from r²SCAN to HSE06. In our tests holes that spread this far over their neighbours came out 0.2 to 0.3 eV too deep in a cell of the usual size. It isn't known whether the defect can turn positive, since no starting structure put a second hole into the first one's distortion.", "At a charge of −1, it has 4 S at 2.54 Å, where Sn had 4 S at 2.39 Å. At a charge of 0 the defect has the localised hole. 44% of its orbital is on one Cu, with 26% in all on three S nearby. The Cu's 3 bonds to S, of 2.20 Å, shorten by between 0.01 and 0.04 Å.", "These energies put the crystal 31 meV per atom above its competing phases of other formulas, so it is taken as level with them, which narrows the chemical potentials' range or fixes them.", "The following capture's numbers are only for information, and aren't settled, since the carrier is loosely trapped, and in GaN such a one's emission came out 0.8 eV too low. At a charge of 0 the defect can capture an electron from the conduction-band bottom, which frees 2.06 eV. The atoms then move, by 3.7 amu^½ Å in mass-weighted distance, and give 0.35 eV to phonons, so the emission peaks at 1.71 eV. Of that relaxation, 0.15 eV is the correction for the cell's size, mostly for the ions' polarisation beyond it. The motion and its forces are only those within the cell. By the forces that set off that motion, the phonons' mean energy is 24 meV, and so the Huang–Rhys factor is 15. That makes the band 0.21 eV wide at half its height in the cold, and 0.33 eV at 300 K. The two states' parabolas cross 2.1 eV up, which is the classical barrier to capture without light. Any error in HSE06's gap passes into these energies.", "By this method a hole also traps itself in the perfect crystal, by perhaps 0.17 eV, so no more than the rest of its depth binds it to the defect.", "Only the nearest neighbours are listed, so longer bonds may be left out. HSE06 often makes so wide a gap too narrow, by a few tenths of an eV or, in the widest, by over 2 eV, so levels may lie further from one edge or both than is given, and one just inside the true gap may be missed. The edges' error also passes into the formation energies of charged states, and of those with a shallow or localised carrier."]}, "run_times": {"this_property": ["Our DFT code, r²SCAN single point (24 atoms, 36 k-points): 29 s on 4 vCPUs (Intel Xeon).", "Our DFT code, HSE06 single point with band energies (24 atoms, 36 k-points, bands at 2 k-points): 4.6 min on 16 vCPUs (AMD EPYC).", "Our DFT code, r²SCAN single point with band energies (24 atoms, 45 k-points, bands at 4 k-points): 57 s on 4 vCPUs (Intel Xeon).", "Our DFT code, r²SCAN DFPT Γ-point phonons, permittivity and Born charges with their ground state (24 atoms, 45 k-points, 288-point k-mesh for the field's response in a reduced basis): 19 min on 16 vCPUs (AMD EPYC).", "pydefect, finite-size charge corrections, 14 runs: 2 to 4 s each on 4 vCPUs (AMD EPYC), summing to 40 s.", "Its runs, timed or not, include those on the perfect crystal, and any on an element, but not those behind its hull of competing phases."]}}